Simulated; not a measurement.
{"formula": "Li2WO3(TeO3)", "space_group": "P2_1/c", "property": "electric field gradients and quadrupole couplings", "method": {"name": "r²SCAN", "program": "dft", "known_error": "In our tests on 74 crystals, 83 quadrupole couplings of various elements lay typically 10% from the measured ones, and within 25% four times in five, though small ones can be far off."}, "notes": ["The gradients are for atoms at rest. Vzz is the tensor's principal value of largest size. A coupling is the size of eQVzz/h, for the isotope's tabulated quadrupole moment Q (Stone, IAEA, INDC(NDS)-0833, 2021). A site's number counts its element's sites in the structure's order.", "Spin–orbit coupling is left out, which can move the gradients at and beside W and Te. In our tests it moved some heavy elements' by next to nothing, and Bi's in Bi₂Se₃ by over half.", "We haven't compared a gradient at W with measurement, so the known error doesn't cover it.", "The remaining notes are on the crystal's structure and ground state.", "In a wide-gap oxide of Ti, V, Nb, Ta, Mo or W, the gap in r²SCAN is typically 0 to 15% below the measured edge of absorption, by our tests.", "With spin–orbit coupling a gap in r²SCAN is usually too narrow, so it needn't be nearer the real one than the gap without."], "caution": "Some of these results are doubtful; see the notes after them.", "values": {"sites": {"Li1": {"Vzz_1e21_V_per_m2": -0.072, "asymmetry": 0.75, "Vzz_axis": "at 31° to its shortest bond (to O)", "isotope": "7Li", "quadrupole_coupling_size_MHz": 0.07, "highest_NQR_line_MHz": 0.038}, "Li2": {"Vzz_1e21_V_per_m2": -0.071, "asymmetry": 0.69, "Vzz_axis": "at 63° to its shortest bond (to O)", "isotope": "7Li", "quadrupole_coupling_size_MHz": 0.069, "highest_NQR_line_MHz": 0.037}, "W": {"Vzz_1e21_V_per_m2": 22.0, "asymmetry": 0.68}, "Te": {"Vzz_1e21_V_per_m2": -49.1, "asymmetry": 0.31}, "O1": {"Vzz_1e21_V_per_m2": -1.75, "asymmetry": 0.17, "isotope": "17O", "quadrupole_coupling_size_MHz": 1.08, "highest_NQR_line_MHz": 0.323}, "O2": {"Vzz_1e21_V_per_m2": 9.97, "asymmetry": 0.47, "isotope": "17O", "quadrupole_coupling_size_MHz": 6.17, "highest_NQR_line_MHz": 1.78}, "O3": {"Vzz_1e21_V_per_m2": 10.8, "asymmetry": 0.35, "isotope": "17O", "quadrupole_coupling_size_MHz": 6.7, "highest_NQR_line_MHz": 1.96}, "O4": {"Vzz_1e21_V_per_m2": 1.42, "asymmetry": 0.88, "isotope": "17O", "quadrupole_coupling_size_MHz": 0.879, "highest_NQR_line_MHz": 0.237}, "O5": {"Vzz_1e21_V_per_m2": 2.18, "asymmetry": 0.85, "isotope": "17O", "quadrupole_coupling_size_MHz": 1.35, "highest_NQR_line_MHz": 0.365}, "O6": {"Vzz_1e21_V_per_m2": 8.89, "asymmetry": 0.49, "isotope": "17O", "quadrupole_coupling_size_MHz": 5.5, "highest_NQR_line_MHz": 1.58}}}, "structure": {"cell": {"a": 5.39, "b": 12.977, "c": 8.507, "beta": 124.83}, "sites": [["Li", "4e", 0.0423, 0.0674, 0.2391], ["Li", "4e", 0.262, 0.1449, 0.0192], ["W", "4e", 0.4756, 0.0926, 0.7567], ["Te", "4e", 0.1805, 0.7041, 0.932], ["O", "4e", 0.1582, 0.0564, 0.7629], ["O", "4e", 0.1928, 0.6924, 0.7092], ["O", "4e", 0.2214, 0.2486, 0.6917], ["O", "4e", 0.3058, 0.0211, 0.1622], ["O", "4e", 0.314, 0.0928, 0.5087], ["O", "4e", 0.3299, 0.6569, 0.4678]], "relaxed_in": "r²SCAN", "starting_structure": "a measured one from the Crystallography Open Database"}, "ground_state": {"method": "r²SCAN", "program": "dft", "energy_above_hull_meV_per_atom": 0, "magnetic_order": "none"}, "notes_on_the_results": {"notes": ["Where the asymmetry is near 1, Vzz's sign and axis say little.", "The remaining notes are on the crystal's structure and ground state.", "The ground state's band edges weren't searched for again with spin–orbit coupling, so its gap with that may be too wide."]}, "run_times": {"this_property": ["r²SCAN single point with electric field gradients (40 atoms, 80 k-points): 26 s on 16 vCPUs (AMD EPYC)."]}}